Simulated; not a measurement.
{"formula": "CsRb2YBr6", "space_group": "P2_1/c", "property": "spin–orbit splittings at the band edges", "method": {"name": "r²SCAN with spin–orbit coupling", "program": "dft", "known_error": "In our tests on 11 semiconductors with no atom heavier than tellurium, r²SCAN's split-off energies were typically 5% under the measured ones (in Carrier and Wei, arXiv:cond-mat/0403409), while its gaps are usually too narrow, and its spin splittings have had only one test against measurement (Sakano et al., arXiv:1205.3005)."}, "notes": ["The bands, and so the gap, were made self-consistent with spin–orbit coupling, with no atom moved.", "The crystal has an inversion, which with time reversal keeps every level twofold, so no band's spins are split.", "Coordinates of k are in the reciprocal axes of the conventional cell.", "The remaining notes are on the crystal's structure and ground state.", "The gap of a halide in r²SCAN+rVV10 is typically 25 to 35% too narrow, by our tests."], "values": {"r²SCAN_gap_without_the_coupling_eV": 4.92, "r²SCAN_gap_with_the_coupling_eV": 4.85, "valence_top_at": "zone-boundary point k = (0, 0.5, 0.5)", "conduction_bottom_at": "Γ", "valence_spin_splitting_meV": 0, "valence_spin_splitting_coefficient_α_eV_Å": 0, "conduction_spin_splitting_meV": 0, "conduction_spin_splitting_coefficient_α_eV_Å": 0}, "structure": {"cell": {"a": 7.93, "b": 8.847, "c": 13.163, "beta": 121.82}, "sites": [["Cs", "2a", 0, 0, 0], ["Rb", "4e", 0.2014, 0.0858, 0.7399], ["Y", "2d", 0.5, 0, 0.5], ["Br", "4e", 0.1615, 0.1601, 0.4502], ["Br", "4e", 0.2683, 0.7364, 0.4076], ["Br", "4e", 0.4313, 0.0788, 0.2762]], "relaxed_in": "r²SCAN+rVV10", "starting_structure": "a calculated one from the Alexandria database"}, "ground_state": {"method": "r²SCAN+rVV10", "program": "dft", "energy_above_hull_meV_per_atom": 38, "magnetic_order": "none"}, "notes_on_the_results": {"notes": ["Without the coupling, neither edge is a threefold level that lies clear of the other bands, so no split-off energy is given."]}, "run_times": {"this_property": ["r²SCAN single point (20 atoms, 12 k-points): 5 s on 4 vCPUs (AMD EPYC).", "r²SCAN single point (20 atoms, 60 k-points): 7 s on 16 vCPUs (AMD EPYC).", "r²SCAN single point with band energies, 3 runs (20 atoms, 12 k-points): from 9 s (bands at 40 k-points) to 12 s (bands at 10 k-points) on 16 vCPUs, summing to 32 s.", "r²SCAN+SOC single point with band energies (20 atoms, 12 k-points, with a search for the band edges over many further k-points): 21 s on 16 vCPUs (AMD EPYC).", "Together these used 16 vCPU-minutes."]}}